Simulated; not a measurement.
{"film": "amorphous In–Ga oxide (In:Ga = 1:2)", "defect": "one added Cl", "series": "Added Cl atoms in amorphous In–Ga oxide (In:Ga = 1:2), from site to site", "method": "Plane-wave PAW DFT in our DFT code, at the one k-point (¼, ¼, ¼) and at the film's own fixed lattice. r²SCAN found the structures, with the middle of a smooth cutoff at 330 eV in the searches and then at 540 eV. HSE06, DD-PBE0 and HISS are single points at those structures, at 510 eV. DD-PBE0 has 1/ε∞ = 0.284 of exact exchange, by the film's calculated ε∞, and HISS is a double range-separated hybrid. An even number of electrons was relaxed without spin, and then tested for a lower magnetic state in r²SCAN, but not in the hybrids. \"HSE06, relaxed\" is no single point, but has each structure converged again in HSE06. At each charge DFT relaxed starting structures about the site. Where a first round of those gave a form of the wanted sort, with an even number of electrons, a learned potential proposed more. The lowest form of that sort was taken, which needn't be the lowest in the cell. Where hops were searched, it then settled, step by step, into any lower minimum that it reaches with its charge kept, either over less than 0.2 eV or, if that minimum is no hop away, by a way no higher than its lowest hop. The film wasn't annealed about it. Only the ion Cl⁻ was searched, between the film's atoms or in the place of an O that it pushes out. The first starts lay within about 3.5 Å of the chosen O, and were followed wherever they relaxed to. A formation energy has the Fermi level at the same method's conduction edge, counts Cl from ½Cl₂ at rest, and has Kumagai and Oba's correction for a charge's images. The edges are from a 2×2×2 mesh through Γ. Electrons that spread over more than a quarter of the atoms are the band's, and give no value. Atoms' charges and spins, lengths and harmonic wavenumbers are r²SCAN's, the last with all but the defect's own atoms held. A free energy adds the ideal gases, those atoms' modes and an O₂'s spin states, less the chosen O's three modes for each O of the film that those atoms include or replace, and no other change in the film's vibrations or edges. To see whether the glass itself had relaxed, each of r²SCAN's forms was undone and relaxed, which can miss a gain. A form one hop away wasn't, and may include one. It's the end of a hop that was recorded, and others may end lower. In, Ga and Zn count as bonded to O, F or N within 2.65, 2.35 and 2.5 Å, and to Cl within 0.35 more. Two anions are bonded within 2.1 Å, or 2.3 with Cl. A metal's count of O leaves out an added O₂. Its bond to O is broken or made if it passes that length by 0.15 Å on both sides. Coordinates are in Å from the middle of the defect's anions, or from the O that has most of a lone hole, as are a form's distances to the chosen site and to other forms. The film's change leaves out any atom that is added or taken out, with its bonds.", "film's_making": "The film is modelled by 8 cubic, periodic and stoichiometric cells of 180 atoms, with no surface and no hydrogen of their own. A learned potential cooled each from a melt, at 10 K/ps from 1,900 to 700 K, at no pressure. r²SCAN relaxed the cells to zero pressure, though a cube keeps a shear stress of about 1 GPa, and aged them: it put a vacancy (neutral, and +2) or a proton at each O, or a hydride beside each metal atom, relaxed, undid that and relaxed again, and kept any form that was over 0.04 eV lower with no O–O or metal–metal bond. A wider search can still find lower ones. A sputtered or ALD film isn't made so, and its structure may differ.", "known_errors": "At 30 sites of ten such defects in three compositions, r²SCAN's search was repeated with up to twice the starts and other random shakes. Of their 55 forms, 51 kept their energy within 0.05 eV. The other four differed by 0.3 to 0.5 eV (20 to 35% of r²SCAN's mean gap), two each way, so a search can miss a lower form. In cells four times as large, relaxed again in r²SCAN at the lower cutoff and with no new search, 55 formation energies moved by 0.13 eV, and 39 levels by 0.12 (root mean squares; both about 9% of that gap). Those of charged added O, of two holes and of two trapped electrons moved by up to 0.5. At the same structures, 16 r²SCAN levels differed in VASP by 0.04 eV, and 47 formation energies by 0.08 (root mean squares; 3 and 6% of that gap).", "lab_check": "No energy or level of this defect in an amorphous film was compared with a measurement, so those and their trends with composition are unchecked. In crystals, the enthalpies of making ZnCl₂, GaCl₃ and InCl₃ from their metals' oxides and Cl₂, with O₂ given off, were compared with measured ones, at 298 K and with r²SCAN's harmonic modes. HSE06's were 0.06 eV off for each Cl (a root mean square; 25% of these small enthalpies), within our bar of 0.2 eV, r²SCAN's 28%, DD-PBE0's 24% and HISS's 9%. HSE06's changes between metals were off by 12% of the measured changes, within our bar of 50%. None has dispersion, which would lower these open crystals, so errors may cancel there. HSE06's gap of amorphous InGaZnO₄ is 21% under measured ones, and DD-PBE0's and HISS's are 8 to 9% over.", "cell": {"atoms": "In24 Ga48 O108", "side_Å": 13.04, "film's_density_g/cm³": 5.82}, "site": "cell 5, site 73, an O that was chosen at random, apart from its cell's others", "cell's_gap_eV": {"r²SCAN": 1.83, "HSE06": 2.89, "DD-PBE0": 3.92, "HISS": 3.87, "HSE06, relaxed": 2.94}, "calculated_static_permittivity_in_the_correction": 12.8, "charges": [{"charge": "−1", "starting_structures": "45", "it_is": "a chloride ion", "its_anions": [{"atom": "Cl", "its_metals_(and_how_many_O_each_has)": "Ga at 2.45 Å (4 O), In at 2.50 Å (4 O), In at 2.67 Å (5 O)", "Bader_charge_e": -0.63}], "from_the_chosen_site_Å": 2.08, "film's_change": {"furthest_move": "O by 1.18 Å", "move_over_0.5_Å": "6 O and 3 In", "bonds_broken": "4 In–O and 1 Ga–O", "bonds_made": "4 In–O and 2 Ga–O"}, "atoms_within_3.5_Å_xyz": "Cl 0.00 0.00 0.00; Ga 0.72 -1.18 2.02; In -0.23 2.41 0.60; In 2.49 -0.67 -0.67; O 1.60 -2.17 0.56; O -2.76 -0.09 -0.13; O -0.94 0.63 -2.68; O -1.03 -1.21 2.56; O 0.88 2.74 -1.17; O 1.41 -1.36 -2.50; O 2.98 1.21 0.12; Ga -2.59 -1.87 -0.43; O 2.21 -0.14 2.43; O 0.92 2.19 2.33; Ga 0.42 1.97 -2.76; O -2.12 2.29 1.47; O -1.34 -3.11 -0.88", "its_own_atoms'_wavenumbers_cm⁻¹": [289, 227, 206], "formation_energy_eV": {"r²SCAN": -0.46, "HSE06": -0.35, "DD-PBE0": -0.87, "HISS": -0.96, "HSE06, relaxed": -0.38}, "of_which_the_images'_correction_in_r²SCAN_eV": 0.06, "to_add_for_a_free_energy_eV": {"against": "1 bar of Cl₂"}}], "notes": ["At charge −1, the film doesn't go back once the defect is undone, but in r²SCAN stays 0.08 eV over where it began."], "note_on_the_runs": "A run of rough relaxations has up to four, with the time of all and the steps of the longest.", "run_times": ["rough r²SCAN relaxations of a search, in our DFT code, 15 runs (180 to 181 atoms): 89 to 1,425 s each on 4 vCPUs (AMD EPYC, Intel Xeon).", "relaxations with a learned potential, and not DFT (181 atoms): 7 s on one shared H100.", "r²SCAN relaxation and single point, in our DFT code, 3 runs (180 to 181 atoms): 268 to 559 s each on 8 vCPUs (AMD EPYC, Intel Xeon).", "single points in HSE06, DD-PBE0, HISS, with the search for lower states, in our DFT code, 2 runs (180 to 181 atoms): 43 to 52 s each on one H100.", "HSE06 relaxation and single point, in our DFT code, 2 runs (180 to 181 atoms): 22 to 27 s each on one H100.", "r²SCAN force constants by finite differences, in our DFT code, 2 runs (180 to 181 atoms): 316 to 324 s each on 8 vCPUs (AMD EPYC, Intel Xeon).", "the molecule Cl₂ in each method, with its modes, in our DFT code (2 atoms): 572 s on 8 vCPUs (Intel Xeon).", "single points in r²SCAN, HSE06, DD-PBE0, HISS, with the search for lower states, in our DFT code (180 atoms): 138 s on one H100.", "single points in HSE06, with the search for lower states, in our DFT code (180 atoms): 41 s on one H100."]}